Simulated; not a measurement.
{"formula": "LiSbF4", "space_group": "P2_13", "property": "phonon spectrum", "method": {"name": "harmonic phonons by finite displacements in r²SCAN", "program": "Our DFT code for the forces and phonopy 4.13 for the interpolation, with our own scripts for the force constants and sums", "known_error": "In our tests of r²SCAN, 11 of 136 crystals with a measured structure had an imaginary mode, and in 7 crystals whose lowest mode was at 20i to 73i cm⁻¹, VASP's lay within 9 cm⁻¹ of it."}, "notes": ["The LO–TO splitting is from Born charges and ε∞ found by perturbation theory in our DFT code with r²SCAN.", "The optical frequencies at Γ are without the shift of the longitudinal modes.", "The zone's boundary is listed only where a wave doubles the cell.", "A negative frequency is an imaginary one.", "Wavevectors q are in the reciprocal axes of the conventional cell.", "The values leave out spin–orbit coupling.", "The remaining notes are on the crystal's structure and ground state.", "The gap of a halide in r²SCAN is typically 25 to 35% too narrow, by our tests."], "caution": "Some of these results are doubtful; see the notes after them.", "structure": {"cell": {"a": 6.845}, "sites": [["Li", "4a", 0.0837, 0.0837, 0.0837], ["Sb", "4a", 0.3999, 0.3999, 0.3999], ["F", "4a", 0.928, 0.928, 0.928], ["F", "12b", 0.039, 0.6252, 0.1806]], "relaxed_in": "r²SCAN", "starting_structure": "a calculated one from the Materials Project"}, "values": {"has_imaginary_modes": true, "most_imaginary_frequency_cm-1": -17, "most_imaginary_at": "q = (1/3, 1/3, 0)", "highest_frequency_cm-1": 646, "optical_frequencies_at_gamma_cm-1": [35, 35, 37, 37, 37, 73, 73, 73, 84, 84, 101, 107, 107, 107, 120, 120, 120, 120, 124, 124, 124, 142, 142, 166, 166, 166, 200, 200, 200, 227, 227, 227, 235, 235, 235, 235, 235, 237, 269, 269, 269, 272, 289, 289, 289, 420, 420, 422, 422, 422, 442, 442, 442, 476, 489, 489, 489, 520, 520, 520, 520, 520, 531, 531, 531, 568, 587, 587, 587], "highest_longitudinal_frequency_at_gamma_cm-1": 646, "frequencies_at_zone_boundary_cm-1": {"R": [-11, -11, -11, -11, 66, 66, 66, 66, 67, 67, 67, 67, 100, 100, 100, 100, 110, 110, 110, 110, 156, 156, 156, 156, 165, 165, 165, 165, 196, 196, 196, 196, 239, 239, 239, 239, 243, 243, 243, 243, 256, 256, 256, 256, 277, 277, 277, 277, 403, 403, 403, 403, 440, 440, 440, 440, 487, 487, 487, 487, 520, 520, 520, 520, 545, 545, 545, 545, 607, 607, 607, 607], "M": [12, 12, 33, 33, 51, 51, 59, 59, 77, 77, 77, 77, 93, 93, 101, 101, 111, 111, 118, 118, 123, 123, 146, 146, 167, 167, 175, 175, 186, 186, 208, 208, 227, 227, 235, 235, 246, 246, 250, 250, 258, 258, 260, 260, 275, 275, 278, 278, 404, 404, 417, 417, 436, 436, 452, 452, 479, 479, 483, 483, 521, 521, 521, 521, 539, 539, 542, 542, 600, 600, 613, 613], "X": [18, 18, 32, 32, 42, 42, 49, 49, 68, 68, 82, 82, 89, 89, 105, 105, 114, 114, 119, 119, 134, 134, 140, 140, 151, 151, 175, 175, 193, 193, 204, 204, 219, 219, 230, 230, 244, 244, 245, 245, 266, 266, 271, 271, 275, 275, 279, 279, 414, 414, 422, 422, 430, 430, 453, 453, 481, 481, 486, 486, 520, 520, 521, 521, 532, 532, 544, 544, 584, 584, 619, 619]}, "dispersion_cm-1": {"(ζ, 0, 0)": {"ζ = 0": [0, 0, 0, 35, 35, 37, 37, 66, 73, 73, 84, 84, 85, 101, 107, 107, 109, 120, 120, 120, 124, 124, 124, 142, 142, 145, 166, 166, 195, 200, 200, 205, 227, 227, 235, 235, 235, 235, 235, 237, 261, 269, 269, 272, 275, 289, 289, 289, 420, 420, 422, 422, 428, 442, 442, 442, 476, 489, 489, 499, 520, 520, 520, 520, 531, 531, 531, 555, 568, 587, 587, 646], "ζ = 1/6*": [-16, 16, 16, 27, 35, 41, 47, 60, 71, 76, 76, 84, 91, 99, 100, 109, 112, 118, 120, 121, 126, 129, 130, 137, 142, 154, 164, 170, 193, 194, 205, 205, 224, 229, 231, 233, 236, 238, 239, 241, 259, 269, 270, 271, 275, 285, 287, 288, 416, 421, 421, 423, 432, 435, 443, 447, 477, 486, 488, 497, 520, 520, 520, 520, 529, 531, 536, 552, 572, 586, 592, 643], "ζ = 1/4*": [-14, 22, 23, 25, 36, 41, 50, 58, 70, 71, 78, 84, 92, 97, 100, 108, 113, 117, 119, 122, 128, 132, 134, 137, 142, 160, 162, 173, 191, 193, 205, 206, 222, 228, 229, 232, 237, 240, 241, 244, 258, 268, 271, 271, 275, 282, 284, 286, 414, 420, 421, 424, 431, 433, 446, 450, 478, 484, 487, 494, 520, 520, 521, 521, 530, 531, 538, 550, 575, 586, 597, 638], "ζ = 1/2": [18, 18, 32, 32, 42, 42, 49, 49, 68, 68, 82, 82, 89, 89, 105, 105, 114, 114, 119, 119, 134, 134, 140, 140, 151, 151, 175, 175, 193, 193, 204, 204, 219, 219, 230, 230, 244, 244, 245, 245, 266, 266, 271, 271, 275, 275, 279, 279, 414, 414, 422, 422, 430, 430, 453, 453, 481, 481, 486, 486, 520, 520, 521, 521, 532, 532, 544, 544, 584, 584, 619, 619]}, "(ζ, ζ, 0)": {"ζ = 0": [0, 0, 0, 35, 35, 37, 37, 66, 73, 73, 84, 84, 85, 101, 107, 107, 109, 120, 120, 120, 124, 124, 124, 142, 142, 145, 166, 166, 195, 200, 200, 205, 227, 227, 235, 235, 235, 235, 235, 237, 261, 269, 269, 272, 275, 289, 289, 289, 420, 420, 422, 422, 428, 442, 442, 442, 476, 489, 489, 499, 520, 520, 520, 520, 531, 531, 531, 555, 568, 587, 587, 646], "ζ = 1/4*": [-41, 16, 27, 36, 38, 48, 58, 61, 69, 76, 81, 83, 88, 96, 99, 103, 104, 114, 122, 122, 128, 132, 138, 144, 154, 156, 166, 174, 186, 198, 203, 210, 221, 226, 232, 234, 238, 241, 245, 248, 256, 266, 269, 271, 276, 279, 279, 284, 408, 413, 422, 423, 431, 434, 447, 451, 479, 483, 487, 489, 516, 520, 521, 523, 530, 537, 540, 548, 582, 592, 599, 632], "ζ = 1/2": [12, 12, 33, 33, 51, 51, 59, 59, 77, 77, 77, 77, 93, 93, 101, 101, 111, 111, 118, 118, 123, 123, 146, 146, 167, 167, 175, 175, 186, 186, 208, 208, 227, 227, 235, 235, 246, 246, 250, 250, 258, 258, 260, 260, 275, 275, 278, 278, 404, 404, 417, 417, 436, 436, 452, 452, 479, 479, 483, 483, 521, 521, 521, 521, 539, 539, 542, 542, 600, 600, 613, 613]}, "(ζ, ζ, ζ)": {"ζ = 0": [0, 0, 0, 35, 35, 37, 37, 66, 73, 73, 84, 84, 85, 101, 107, 107, 109, 120, 120, 120, 124, 124, 124, 142, 142, 145, 166, 166, 195, 200, 200, 205, 227, 227, 235, 235, 235, 235, 235, 237, 261, 269, 269, 272, 275, 289, 289, 289, 420, 420, 422, 422, 428, 442, 442, 442, 476, 489, 489, 499, 520, 520, 520, 520, 531, 531, 531, 555, 568, 587, 587, 646], "ζ = 5/24*": [-37, -36, 22, 37, 48, 55, 59, 61, 68, 76, 82, 83, 85, 96, 97, 101, 108, 110, 116, 123, 131, 137, 143, 151, 152, 152, 168, 168, 187, 195, 206, 210, 222, 229, 234, 234, 237, 243, 243, 248, 255, 265, 269, 270, 277, 278, 279, 284, 408, 410, 421, 421, 433, 434, 445, 451, 480, 484, 487, 489, 517, 517, 522, 524, 531, 537, 542, 549, 584, 593, 599, 632], "ζ = 1/4*": [-35, -35, 19, 37, 49, 59, 60, 62, 70, 74, 81, 82, 83, 95, 96, 99, 107, 108, 116, 122, 132, 140, 148, 153, 155, 156, 167, 170, 187, 194, 206, 210, 222, 230, 235, 235, 238, 244, 245, 250, 254, 264, 266, 268, 276, 277, 278, 282, 406, 409, 417, 419, 435, 435, 445, 451, 481, 482, 487, 487, 517, 518, 521, 524, 533, 539, 543, 548, 589, 595, 602, 627], "ζ = 1/2": [-11, -11, -11, -11, 66, 66, 66, 66, 67, 67, 67, 67, 100, 100, 100, 100, 110, 110, 110, 110, 156, 156, 156, 156, 165, 165, 165, 165, 196, 196, 196, 196, 239, 239, 239, 239, 243, 243, 243, 243, 256, 256, 256, 256, 277, 277, 277, 277, 403, 403, 403, 403, 440, 440, 440, 440, 487, 487, 487, 487, 520, 520, 520, 520, 545, 545, 545, 545, 607, 607, 607, 607]}}, "density_of_states": {"bin_width_cm-1": 40, "percent_of_modes": [4, 9, 11, 8, 7, 9, 15, 1, 0, 0, 8, 3, 7, 9, 3, 3, 0], "percent_imaginary": 2.1}, "mean_frequency_cm-1": null, "zero_point_energy_meV_per_atom": null, "vibrational_entropy_J_per_K_mol_atoms": null, "isochoric_heat_capacity_J_per_K_mol_atoms": null}, "ground_state": {"method": "r²SCAN", "program": "our DFT code", "energy_above_hull_meV_per_atom": 0, "magnetic_order": "none"}, "notes_on_the_results": {"notes": ["The force constants are from frozen waves at 4 distinct wavevectors, on a superlattice that is at least 13 Å across. One more wave was calculated, where the interpolation was imaginary.", "There are imaginary modes at 2 of the 5 wavevectors that were calculated. The lowest calculated mode is 17i cm⁻¹ at q = (1/3, 1/3, 0). It has 57% of its kinetic energy on Sb and 40% on F. F moves furthest. So the crystal would probably distort at 0 K, unless zero-point motion prevents it. Heat can make such a structure stable, which harmonic phonons can't show. The interpolation between the waves goes down to 41i cm⁻¹, which may be its own error.", "At q = (1/3, 1/3, 0) it gave 37i, and a frozen wave 17i.", "The sums over the modes don't count as values, since they need every mode to be real. With every imaginary mode, which is 2.1% of all, taken as a real one of the same size, the sums over the zone give a mean frequency of 271 cm⁻¹, a zero-point energy of 50.5 meV per atom, and at 298 K an entropy of 28.0 and a heat capacity of 20.9 J/(K·mol of atoms). The lowest gap in the spectrum runs from 176 to 185 cm⁻¹.", "The dispersion's lines are in the reciprocal axes of the conventional cell, and run from Γ up to the wave that doubles the primitive cell. A point with * is interpolated, which is least sure for the lowest branches, and can make a real mode imaginary. At ζ = 0 the longitudinal modes have their shift for that direction. A mode with * that lies below the lowest calculated one may be the interpolation's own error. Here the interpolation may well make the lowest modes too soft.", "The remaining notes are on the crystal's structure and ground state.", "Learned potentials relaxed some other structures of this formula and put them higher, and DFT didn't calculate them, so one may still be lower."]}, "run_times": {"this_property": ["Our DFT code, r²SCAN single point, 14 runs (24 atoms): from 15 s (32 k-points) to 24 s (36 k-points) on 4 vCPUs, summing to 4.7 min.", "Our DFT code, r²SCAN single point, 114 runs: from 11 s (48 atoms, 16 k-points) to 27 s (72 atoms, 12 k-points) on 16 vCPUs (AMD EPYC), summing to 33 min.", "Our DFT code, r²SCAN DFPT permittivity and Born charges with their ground state (24 atoms, 32 k-points, further k-points of its own for the field's response): 14 s on 16 vCPUs (AMD EPYC).", "phonopy, phonon spectrum and thermal properties from given force constants (24 atoms): 6 s on 4 vCPUs (Intel Xeon).", "phonopy, phonon density of states from given force constants (24 atoms): 2 s on 4 vCPUs (AMD EPYC).", "phonopy, phonon dispersion from given force constants (24 atoms): 2 s on 4 vCPUs (AMD EPYC).", "Together these used 9.2 vCPU-hours."]}}